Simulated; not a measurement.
{"formula": "Y2NiTe", "space_group": "R3m", "property": "band gap", "method": {"name": "HSE06, without phonons or spin–orbit coupling, but for the values that name the coupling", "program": "dft", "known_error": "In our tests HSE06 closed several narrow gaps, of up to 0.3 eV, and an optical one of 0.75 eV. A zero can also be false where the real crystal has a lower symmetry."}, "notes": ["The calculation keeps the crystal's symmetry, so it could miss a gap that needs orbitals or charges to order, or atoms to pair."], "structure": {"cell": {"a": 4.089, "c": 21.166}, "sites": [["Y", "3a", 0, 0, 0], ["Y", "3a", 0, 0, 0.1977], ["Ni", "3a", 0, 0, 0.5966], ["Te", "3a", 0, 0, 0.4327]], "relaxed_in": "r²SCAN+rVV10", "starting_structure": "a calculated one from the Alexandria database"}, "values": {"band_gap_eV": 0.0, "band_gap_with_spin_orbit_eV": 0.0}, "ground_state": {"method": "r²SCAN+rVV10", "program": "dft", "energy_above_hull_meV_per_atom": 110, "band_gap_eV": 0.0, "band_gap_with_spin_orbit_eV": 0.0, "magnetic_order": "none"}, "notes_on_the_results": {"notes": ["When HSE06 is made self-consistent with spin–orbit coupling, there is still no gap."]}, "run_times": {"this_property": ["HSE06 single point with band energies (4 atoms, 196 k-points, bands at 5 k-points): 39 s on 16 vCPUs (Intel Xeon).", "HSE06 single point (4 atoms, 196 k-points): 26 s on 16 vCPUs (AMD EPYC).", "r²SCAN+SOC single point with band energies (4 atoms, 256 k-points, with a search for the band edges over many further k-points): 4 s on 16 vCPUs (AMD EPYC).", "HSE06+SOC single point with band energies (4 atoms, 196 k-points, bands at 3 k-points): 5.0 min on 16 vCPUs (Intel Xeon).", "r²SCAN single point, 2 runs (4 atoms): 5 s (108 k-points) and 20 s (2,048 k-points) on 4 vCPUs (Intel Xeon).", "r²SCAN single point with band energies (4 atoms, 500 k-points, bands at 213 k-points): 20 s on 4 vCPUs (Intel Xeon).", "Together these used 1.7 vCPU-hours."]}}